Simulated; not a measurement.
{"formula": "YVO4", "space_group": "I4_1/a", "property": "barrier to an ion's migration", "of": {"ion": "Y", "charge": 3, "mechanism": "vacancy", "path": "the easiest"}, "method": {"name": "r²SCAN in a supercell, on paths from nudged elastic bands in the learned potential PET-MAD", "program": "The DFT code, with UPET 0.3.1 and ASE 3.30 for the paths", "known_error": ""}, "notes": ["The barrier is the least energy, above the lowest form of one isolated vacancy, at which the hops that were found join into an endless path. The energy to make the vacancy, its binding to other defects, and zero-point motion are left out.", "The supercell has 96 atoms and repeats every 10.1 Å, with the crystal's lattice held. The vacancy is made by removing Y³⁺, against a uniform background charge, so no polaron goes with it. A real vacancy may take a lower charge than that.", "The potential's own figures and the size corrections come from structures that the learned potential PET-MAD relaxed and DFT didn't. The potential was trained on r²SCAN, and has no notion of charge.", "Each energy has its own size correction, for the strain between the defect and its periodic copies, which the potential finds in a cell of 192 atoms. By a sum over point charges, the charge's interaction with its copies makes the barrier too high by about 1.4 eV divided by the static permittivity, which wasn't calculated.", "The search follows a limited number of forms and hops, and can miss a lower path.", "Fixed settings of the search for hops, unless a run says otherwise: BFGS relaxes the defect's forms to 0.015 eV/Å or for 150 steps, whichever comes first. Each hop is first relaxed halfway along, in up to 5 of the roomiest ways past the atoms in between. Only hops that may bear on a barrier, and a few more, get a band, by one of those ways. Another way gets one only if its middle lies below that band's top, so a lower way can be missed. A band starts with 5 to 9 images between its ends, and has springs of 1 eV/Å² and the improved tangent. FIRE moves it to 0.3 eV/Å or for 25 steps, and then, with its top image climbing and looser limits for the others, to 0.04 eV/Å or for 80 steps. A band that passes a resting place is split there. A top image that hasn't settled is then moved on its own, by BFGS. A hop is given up if its ends relax to other places, if over 0.12 eV/Å is left on its top image, or if an atom jumps over 2.2 Å between images. In a larger cell BFGS relaxes each form and saddle to 0.01 eV/Å or for 110 steps, with a saddle kept from moving along its unstable mode, or along its band if none is found. It counts as lost there if its fastest atom's distance to one of its 4 nearest neighbours changes by over 0.3 Å. Any band still running 120 minutes into the search is stopped, and so is any relaxation at 180 minutes.", "Fixed settings of the denser bands in PET-MAD: up to 12 hops that still have no saddle, and may decide the easiest path or the barrier that was asked for, get such bands from two starts, and keep the lower. Those have 7 to 35 images between their ends, whatever number the run has set, and springs of 5 eV/Å². FIRE moves them whole for up to 250 steps, and only then do their top images climb, by BFGS. They are given up 220 minutes into the search, and in this potential the search's other two limits on time are 180 minutes longer than usual.", "Fixed settings of DFT's correction of a hop: it takes up to 10 quasi-Newton steps, which start from the potential's force constants and move no atom over 0.2 Å. They end once the next is predicted to change the energy by under 0.02 eV, or 0.06 after the last that is allowed, and that change is added. A saddle whose first forces reach 0.15 eV/Å (rms) is also tested by a step off it, if any step is left.", "The remaining notes are on the crystal's structure and ground state.", "A real form can lie above another if it is made at high pressure or temperature. DFT can also misrank two forms, as r²SCAN puts rutile above anatase, and hcp Co above bcc.", "In our tests on thirteen oxides of pentavalent V, the gap in r²SCAN was from 13% narrower than the measured one to 30% wider, and more often wider."], "structure": {"origin_choice": 2, "cell": {"a": 5.028, "c": 11.203}, "sites": [["Y", "4a", 0, 0.25, 0.125], ["V", "4b", 0, 0.25, 0.625], ["O", "16f", 0.1446, 0.0034, 0.2946]], "relaxed_in": "r²SCAN", "starting_structure": "a calculated one from the Materials Project"}, "values": {"barrier_eV": 2.89, "path_crosses_the_crystal": "in all three directions", "hops_calculated_in_DFT": [{"between": "two Y sites", "length_Å": 3.76, "direction": "along ⟨201⟩", "saddle_above_the_lowest_form_eV": 2.89}], "neighbours_of_the_moving_ion": {"at_the_limiting_saddle": "4 O at 2.05 to 2.27 Å", "nearest_other_atom_there": "O at 2.87 Å", "nearest_O_there_had_they_not_moved": "1.43 to 2.40 Å", "nearest_O_when_it_is_on_its_lattice_site": "8 at 2.37 Å"}, "size_correction_in_the_barrier_eV": -0.11, "by_the_learned_potential_alone": {"barrier_eV": 2.77, "energies_along_the_limiting_hop_without_size_correction_eV": [0.0, 0.42, 1.13, 2.08, 2.88, 1.96, 1.02, 0.35, 0.0], "limiting_hop_bows_by_Å": 0.2}}, "ground_state": {"method": "r²SCAN", "program": "dft", "energy_above_hull_meV_per_atom": 24, "magnetic_order": "none"}, "notes_on_the_results": {"notes": ["On the potential's vacancy and saddle, r²SCAN found forces of 0.12 eV/Å (rms). Relaxing them in r²SCAN moved atoms by up to 0.09 Å. That took 1 step for the vacancy and 1 step for the saddle.", "Of 2 candidate hops, the potential has a finished band for each. With no correction for the cell's size, it has the limiting hop's top at 2.88 eV. The lowest hop that this calculation left to the potential is one of 5.03 Å along a, with its top at 3.68 eV.", "In the supercell the potential has 2.88 eV for the saddle that limits its own easiest path, and on the same structures, with no atom moved, a second potential, PET-OMat, has 2.96 eV.", "The remaining notes are on the crystal's structure and ground state.", "The crystal lies 24 meV per atom above another structure of this formula, a measured one (COD 9009764) in space group I4_1/amd."]}, "run_times": {"this_property": ["The learned potential PET-MAD, relaxations and nudged elastic bands for a vacancy's hops, then single points of the smaller cell in PET-OMat (95 atoms, at least 2 paths, minima and saddles relaxed again with 191 atoms): 2.6 min on 16 vCPUs (Intel Xeon).", "The learned potential PET-MAD, finite-difference Hessian to precondition DFT's steps, 2 runs (95 atoms): 2.6 min each on 4 vCPUs (AMD EPYC).", "r²SCAN single point, 4 runs (95 atoms, 1 k-point, charged cell): 26 to 36 s each on 4 vCPUs (AMD EPYC), summing to 2.2 min.", "Together these used 72 vCPU-minutes."]}}